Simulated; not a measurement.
{"formula": "Ni2Si(P2O7)2", "space_group": "C2/c", "property": "a calculation that gave no result", "of": {"calculation": "magnetocrystalline anisotropy", "settings": {"functional": "r2SCAN", "self-consistent": false}}, "method": {"name": "magnetocrystalline anisotropy, for the crystal as relaxed in r²SCAN+U (U = 2.4 eV on Ni)", "program": "dft"}, "notes": ["The remaining notes are on the crystal's structure and ground state.", "In our tests on oxides of divalent Mn or Ni, the gap in r²SCAN with a U was mostly too narrow, by up to 1.8 eV.", "r²SCAN+U can choose the wrong magnetic order, or give one to a crystal that really has none."], "structure": {"cell": {"a": 16.93, "b": 4.91, "c": 12.22, "beta": 103.63}, "sites": [["Ni", "8f", 0.2476, 0.1498, 0.129], ["Si", "4e", 0, 0.8385, 0.25], ["P", "8f", 0.1267, 0.3683, 0.6365], ["P", "8f", 0.1365, 0.1663, 0.4158], ["O", "8f", 0.0456, 0.353, 0.6776], ["O", "8f", 0.0642, 0.0299, 0.3318], ["O", "8f", 0.0955, 0.2172, 0.5186], ["O", "8f", 0.1442, 0.3404, 0.1201], ["O", "8f", 0.1544, 0.4305, 0.3678], ["O", "8f", 0.1946, 0.1968, 0.7073], ["O", "8f", 0.2056, 0.0318, 0.9553]], "relaxed_in": "r²SCAN+U (U = 2.4 eV on Ni)", "starting_structure": "a measured one from the Crystallography Open Database"}, "ground_state": {"method": "r²SCAN+U", "program": "dft", "energy_above_hull_meV_per_atom": 0, "magnetic_order": "antiferromagnetic"}, "notes_on_the_results": {"notes": ["The anisotropy is not settled, since the spins' response to spin–orbit coupling comes out unstable. An unstable response may be the method's fault, or the calculated collinear order may be no minimum."]}, "run_times": {"this_calculation": ["r²SCAN single point with force-theorem magnetic anisotropy, stopped by an error, 3 runs (42 atoms, 25 k-points, spin-polarised): 78 s to 2.4 min each on 16 vCPUs, summing to 6.0 min."]}}